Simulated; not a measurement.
{"formula": "BaLaO2Cl", "space_group": "P4mm", "property": "band gap", "method": {"name": "HSE06, without phonons or spin–orbit coupling, but for the values that name the coupling", "program": "dft", "known_error": "In our tests on crystals other than halides to which it gave 4 to 6 eV, HSE06 missed 14 measured band gaps by 0.4 eV on average, nearly always too narrow, and 28 edges of absorption by as much, either way."}, "structure": {"cell": {"a": 4.349, "c": 6.679}, "sites": [["Ba", "1a", 0, 0, 0], ["La", "1b", 0.5, 0.5, 0.3365], ["O", "2c", 0.5, 0, 0.2152], ["Cl", "1b", 0.5, 0.5, 0.7805]], "relaxed_in": "r²SCAN+rVV10", "starting_structure": "a calculated one from the Alexandria database"}, "values": {"band_gap_eV": 4.59, "gap_type": "indirect", "valence_top_at": "A", "conduction_bottom_at": "Γ", "least_direct_gap_eV": 4.87, "least_direct_gap_at": "Γ", "band_gap_with_spin_orbit_eV": 4.59}, "ground_state": {"method": "r²SCAN+rVV10", "program": "dft", "energy_above_hull_meV_per_atom": 81, "band_gap_eV": 3.49, "magnetic_order": "none"}, "notes_on_the_results": {"notes": ["Spin–orbit coupling doesn't change the gap in r²SCAN on this structure, and so is taken not to change HSE06's."]}, "run_times": {"this_property": ["HSE06 single point with band energies (5 atoms, 75 k-points, bands at 5 k-points): 6 s on 16 vCPUs (Intel Xeon).", "r²SCAN single point, 2 runs (5 atoms): 8 s (72 k-points) and 9 s (294 k-points) on 4 vCPUs (Intel Xeon).", "r²SCAN single point with band energies, 2 runs (5 atoms, 72 k-points): 9 s (bands at 14 k-points) and 13 s (bands at 63 k-points) on 4 vCPUs (Intel Xeon).", "r²SCAN+SOC single point with band energies (5 atoms, 72 k-points, with a search for the band edges over many further k-points): 23 s on 16 vCPUs (Intel Xeon).", "Together these used 10 vCPU-minutes.", "Of these, the runs added for a study of the band edges with spin–orbit coupling (methods run: r²SCAN, r²SCAN+SOC) used 8.7 vCPU-minutes.", "A calculation may also rest on runs that weren't added for it."]}}